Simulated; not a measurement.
{"formula": "Ca2Au4Ga3Ge", "space_group": "P-4m2", "property": "Bader charges", "method": {"name": "r²SCAN, with Bader's analysis of the density", "program": "our DFT code", "known_error": "In our tests on over 100 crystals, our DFT code's and VASP's mean charges of an element differed by 0.01 e in the median, and by about 0.3 e at most, in perchlorates, where our DFT code's match a calculation with all the electrons."}, "notes": ["Sites are numbered by element in the order of the structure's list, and are given only where an element's atoms differ by 0.05 e or more.", "A Bader charge is not an oxidation state: in a salt it's usually smaller, and in an alloy it also counts how the atoms share the space.", "Our own script averages the atoms' charges, and gives any maximum of the density on a bond between two like atoms of a non-metal or metalloid to those atoms.", "Electrons between the atoms, as in an electride, count as an atom's unless the density has a maximum there.", "The values leave out spin–orbit coupling."], "structure": {"cell": {"a": 4.379, "c": 10.63}, "sites": [["Ca", "2g", 0, 0.5, 0.25], ["Au", "1a", 0, 0, 0], ["Au", "1b", 0.5, 0.5, 0], ["Au", "2g", 0, 0.5, 0.6357], ["Ga", "1c", 0.5, 0.5, 0.5], ["Ga", "2g", 0, 0.5, 0.8708], ["Ge", "1d", 0, 0, 0.5]], "relaxed_in": "r²SCAN", "starting_structure": "a calculated one from the Alexandria database"}, "values": {"mean_charges_e": {"Ca": 1.47, "Au": -1.04, "Ga": 0.38, "Ge": 0.09}, "charges_of_unlike_sites_e": {"Au1": -0.88, "Au2": -0.88, "Au3": -1.21}, "mean_basin_volumes_Å3": {"Ca": 14.6, "Au": 26.5, "Ga": 16.4, "Ge": 19.3}}, "ground_state": {"method": "r²SCAN", "program": "our DFT code", "energy_above_hull_meV_per_atom": 26, "magnetic_order": "none"}, "run_times": {"this_property": ["Our DFT code, r²SCAN single point with Bader charges (10 atoms, 432 k-points): 45 s on 4 vCPUs (AMD EPYC)."]}}